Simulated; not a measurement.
{"formula": "CaCrO4", "space_group": "I4_1/amd", "property": "point defect", "of": {"defect": "interstitial O"}, "method": {"name": "r²SCAN supercell at one k-point, searched from several starting structures in PBEsol, corrected for its size, and set against HSE06's band edges", "program": "VASP 6.6.1, with our DFT code for the band edges and the permittivity, and pydefect 0.10.1 for the correction"}, "notes": ["Charges from +4 to −2 were calculated, in a supercell of 48 atoms whose images lie 9.6 Å apart. There, at one mean-value k-point, away from Γ, VASP relaxed 22 defect structures with PBEsol, and then, with r²SCAN, the best at each charge that the defect held. A relaxation stops, often at its first step in the second functional, once it is predicted to gain under 4 meV more in the first or 8 meV in the second, and that gain is counted. One that runs out of steps may have up to 50 meV left. The size correction (after Kumagai and Oba) uses a static permittivity of 7.0 to 9.9 by axis.", "Each charge's spin was chosen at a k-point that splits degenerate levels, and in PBEsol unless another came close there, so a higher one may be the true one. Only its likeliest places were calculated, so a lower one may have been missed. Only the nearest neighbours are listed, so longer bonds may be left out.", "The remaining notes are on the crystal's structure and ground state.", "In a chromate or an alkali metal's vanadate, the gap in r²SCAN can be too wide, as four were by 15 to 23% in our tests."], "caution": "Some of these results are doubtful; see the notes after them.", "structure": {"origin_choice": 2, "cell": {"a": 7.23, "c": 6.254}, "sites": [["Ca", "4a", 0, 0.75, 0.125], ["Cr", "4b", 0, 0.25, 0.375], ["O", "16h", 0, 0.0702, 0.2154]], "relaxed_in": "r²SCAN", "starting_structure": "a measured one from the Crystallography Open Database"}, "values": {"stable_charges": null, "transition_levels": null, "formation_energy_with_fermi_level_at_valence_band_top_eV": null, "formation_energy_with_fermi_level_in_mid_gap_eV": null}, "ground_state": {"method": "r²SCAN", "program": "our DFT code", "energy_above_hull_meV_per_atom": 0, "magnetic_order": "none"}, "notes_on_the_results": {"notes": ["The band edges are HSE06's, by our DFT code, 3.7 eV apart. Aligned by the mean electrostatic potential, HSE06's valence-band top lies 0.67 eV below r²SCAN's, and its conduction-band bottom 0.45 eV above r²SCAN's, whose gap is 2.58 eV with the supercell's settings. Unless it is said below, a deep level stays put while those edges move, so its depth changes by that edge's shift.", "The defect's levels aren't settled, since at a charge of +4 the whole cell rearranged. Started from the same rearrangement, the perfect supercell gains nothing that matters in PBEsol, so the rearrangement is the defect's own, and reaches too far for this cell.", "The study goes on without counting those runs of the defect, so none of the numbers below is settled. That leaves no calculated state at a charge of +4, though one there may be stable. It may lie far lower, so any formation energy below may be far too high, and any charge beyond those that were calculated is a guess. As the Fermi level rises through the gap, the defect's charge goes from +1 to 0. (+1/0) lies 1.10 eV above the valence-band top and 2.60 eV below the conduction-band bottom.", "At a charge of 0, it has 1 O at 1.50 Å, and one O atom has moved 0.8 Å away from it. At a charge of +1, with one unpaired electron and 76% of the atoms' spin on two O, it has 1 O at 1.37 Å.", "Formation energy, not settled: 2.71 eV with the Fermi level in mid-gap (1.61 eV at the valence-band top and 2.71 eV at the conduction-band bottom), under the conditions of growth that favour the defect most, with a chemical potential, counted from the element at 0 K, of −1.10 eV for O, in equilibrium with O₂ gas at 1000 K and 1 bar. Under the conditions that favour it least, it costs 0.51 eV more.", "At a charge of +1 the defect can capture an electron from the conduction-band bottom, which frees 2.60 eV. Its luminescence isn't settled, since its levels aren't, so these numbers are only for information. The atoms then move, by 2.3 amu^½ Å in mass-weighted distance, and give 1.06 eV to phonons, so the emission peaks at 1.54 eV. Of that relaxation, 0.37 eV is the correction for the cell's size, mostly for the ions' polarisation beyond it. The motion and its forces are only those within the cell. By the forces that set off that motion, the phonons' mean energy is 78 meV, and so the Huang–Rhys factor is 14. That makes the band 0.67 eV wide at half its height in the cold, and 0.71 eV at 300 K. The two states' parabolas cross 0.56 eV up, which is the classical barrier to capture without light. Any error in HSE06's gap passes into these energies.", "At a charge of +4 at least one starting structure didn't settle, or rearranged the whole cell, and is left out.", "These further numbers aren't settled. A state at a charge of +4 isn't counted, since the whole cell rearranged. If it is counted, then by r²SCAN's own states, at +4, +3, +2, +1, 0, −1 and −2, the uncounted state at a charge of +4 misses being stable by 1.53 eV."], "on_the_method": {"known_error": "This sort of defect wasn't checked systematically, but donors' levels deeper than 0.1 eV were 0.4 eV from measured ones on average, and anion vacancies' 0.6 eV; formation energies were 0.5 eV off for Schottky and Frenkel pairs, nearly all in halides, and a like calculation of neutral oxygen vacancies was 0.8 eV off."}}, "run_times": {"this_property": ["Our DFT code, r²SCAN single point (12 atoms, 4×4×4 k-mesh): 8 s on 4 vCPUs (Intel Xeon Platinum 8488C).", "Our DFT code, HSE06 single point (12 atoms, 4×4×4 k-mesh): 18 s on 16 vCPUs (Intel Xeon).", "Our DFT code, r²SCAN single point with band energies (12 atoms, 5×5×5 k-mesh, bands at 4 k-points): 8 s on 4 vCPUs (Intel Xeon).", "Our DFT code, r²SCAN DFPT Γ-point phonons, permittivity and Born charges with their ground state (12 atoms, 5×5×5 k-mesh, further k-points of its own for the field's response): 21 s on 16 vCPUs (AMD EPYC).", "pydefect, finite-size charge corrections, 24 runs: 2 s each on 4 vCPUs (AMD EPYC), summing to 48 s.", "Its runs, timed or not, include those on the perfect crystal, and any on an element, but not those behind its hull of competing phases."]}}